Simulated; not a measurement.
{"formula": "In2S3", "space_group": "R-3c", "property": "Seebeck coefficient against doping and temperature", "of": {"carriers": "electrons"}, "method": {"name": "Boltzmann equation at a constant relaxation time, on r²SCAN's bands with spin–orbit coupling", "program": "The DFT code and BoltzTraP2 26.3.1"}, "notes": ["BoltzTraP2 interpolated the bands from 175 k-points that symmetry leaves distinct, and misses further points near the edges by about 3 meV.", "Each mass is that of one parabolic band with as many electrons and the same conductivity or Seebeck coefficient. Those are of the electrons alone, and count the undoped crystal's own among them.", "The values without an axis are for grains of all orientations side by side.", "While one sign of carrier conducts, the coefficient depends on how the relaxation time changes with energy, and not on its length. The second set of values has scattering in proportion to the density of states, which in doped crystals missed measurements by more, nearly always falling short, and sometimes had the wrong sign.", "The highest power factor is sought among the dopings of 10¹⁷ to 10²¹ per cm³ that give the coefficient the carriers' own sign, and leave the Fermi level within 0.5 eV of the gap.", "Doping only moves the Fermi level in the static crystal's bands, which is crude at 10²¹ per cm³. Phonon drag and polarons are left out, and whether the crystal can be so doped or so heated isn't calculated.", "The remaining notes are on the crystal's structure and ground state.", "The measured crystal that matches it was made under high pressure, and may be only metastable at normal pressure.", "A real form can lie above another if it is made at high pressure or temperature. DFT can also misrank two forms, as r²SCAN puts rutile above anatase, and hcp Co above bcc."], "caution": "Some of these results are doubtful; see the notes after them.", "values": {"net_doping_per_cm3": [1e+18, 1e+19, 1e+20, 1e+21], "seebeck_coefficient_microvolt_per_K": {"300 K": [-212, -70, null, null], "600 K": [-300, -128, null, null], "900 K": [-352, -172, null, null]}, "seebeck_coefficient_with_scattering_by_density_of_states_microvolt_per_K": {"300 K": [-164, -39, null, null], "600 K": [-245, -81, null, null], "900 K": [-295, -117, null, null]}, "seebeck_coefficient_by_axis_microvolt_per_K": {"a": {"300 K": [-211, -70, null, null], "600 K": [-300, -128, null, null], "900 K": [-353, -173, null, null]}, "c": {"300 K": [-212, -69, null, null], "600 K": [-299, -127, null, null], "900 K": [-352, -172, null, null]}}, "conductivity_over_relaxation_time_1e18_per_ohm_m_s": {"300 K": [0.25, 2.3, null, null], "600 K": [0.23, 2.2, null, null], "900 K": [0.22, 2.1, null, null]}, "conductivity_over_relaxation_time_by_axis_1e18_per_ohm_m_s": {"a": {"300 K": [0.25, 2.2, null, null], "600 K": [0.23, 2.2, null, null], "900 K": [0.22, 2.0, null, null]}, "c": {"300 K": [0.26, 2.3, null, null], "600 K": [0.24, 2.2, null, null], "900 K": [0.22, 2.1, null, null]}}, "undoped_seebeck_coefficient_microvolt_per_K": {"600 K": -659, "900 K": -438}, "undoped_seebeck_coefficient_with_scattering_by_density_of_states_microvolt_per_K": {"600 K": -772, "900 K": -481}, "undoped_seebeck_coefficient_by_axis_microvolt_per_K": {"a": {"600 K": -662, "900 K": -446}, "c": {"600 K": -654, "900 K": -424}}, "undoped_conductivity_over_relaxation_time_1e18_per_ohm_m_s": {"600 K": 0.00053, "900 K": 0.026}, "undoped_conductivity_over_relaxation_time_by_axis_1e18_per_ohm_m_s": {"a": {"600 K": 0.00053, "900 K": 0.026}, "c": {"600 K": 0.00054, "900 K": 0.027}}, "undoped_carriers_of_each_sign_per_cm3": {"600 K": 2100000000000000.0, "900 K": 1.1e+17}, "fermi_level_above_the_conduction_band_bottom_eV": {"300 K": [0.01, 0.15, null, null], "600 K": [-0.04, 0.13, null, null], "900 K": [-0.12, 0.1, null, null]}, "conductivity_mass_in_electron_masses": {"300 K": [0.11, 0.12, null, null], "600 K": [0.12, 0.13, null, null], "900 K": [0.13, 0.14, null, null]}, "seebeck_mass_in_electron_masses": {"300 K": [0.11, 0.11, null, null], "600 K": [0.11, 0.11, null, null], "900 K": [0.11, 0.12, null, null]}, "highest_power_factor_over_relaxation_time_1e10_W_per_m_K2_s": {"300 K": 1.3, "600 K": 3.5, "900 K": 6.3}, "doping_at_that_power_factor_per_cm3": {"300 K": 3e+18, "600 K": 9e+18, "900 K": 2e+19}, "seebeck_coefficient_at_that_power_factor_microvolt_per_K": {"300 K": -132, "600 K": -137, "900 K": -139}, "gap_of_these_bands_eV": 1.01}, "structure": {"cell": {"a": 6.6, "c": 17.729}, "sites": [["In", "12c", 0, 0, 0.1456], ["S", "18e", 0.2996, 0, 0.25]], "relaxed_in": "r²SCAN", "starting_structure": "a measured one from the Crystallography Open Database"}, "ground_state": {"method": "r²SCAN", "program": "dft", "energy_above_hull_meV_per_atom": 21, "magnetic_order": "none"}, "notes_on_the_results": {"notes": ["The bands have a gap of 1.01 eV, against a gap of 1.01 eV without spin–orbit coupling.", "Within 0.3 eV of their bottom, the conduction bands have minima at Γ (one valley).", "The undoped values hang on the gap, and the coefficient above all on the assumption that electrons and holes have the same relaxation time. At 600 K they hold only for a perfect crystal, since a real one's defects can outnumber so few carriers. At 600 K the coefficient can be tens of μV/K off, since the sums count no state over 18 kT from the Fermi level. At 300 K the gap is too wide for the sums to give them.", "A null Seebeck coefficient at one doping is where the Fermi level would lie over 0.5 eV beyond the gap, which wasn't calculated.", "The remaining notes are on the crystal's structure and ground state.", "The crystal lies 21 meV per atom above another structure of this formula, a measured one (COD 4000813) in space group I4_1/amd.", "At its size, the gap in r²SCAN is typically 20 to 40% too narrow, by our tests, and can be under half the real one."], "on_the_method": {"known_error": "In our only tests with gaps over 1 eV in r²SCAN, on three oxides and TiCoSb, whose gaps reach 2.2 eV, it fell short of all 14 measured coefficients, typically by a third."}}, "run_times": {"this_property": ["r²SCAN+SOC single point with band energies, 4 runs (10 atoms, 50 k-points): from 6 s (bands at 8 k-points) to 14 s (bands at 117 k-points) on 16 vCPUs (AMD EPYC), summing to 41 s.", "BoltzTraP2, band interpolation and Boltzmann transport (10 atoms, 10 bands, 175 irreducible k-points): 11 s on 4 vCPUs (AMD EPYC).", "BoltzTraP2, band interpolation and search for valleys (10 atoms, 10 bands, 175 irreducible k-points): 8 s on 4 vCPUs (AMD EPYC).", "Together these used 12 vCPU-minutes."]}}